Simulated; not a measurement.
{"formula": "Tl2SrPuCl8", "space_group": "P2/m", "property": "band gap", "method": {"name": "HSE06, without phonons or spin–orbit coupling", "program": "dft", "known_error": "We have no test on such magnets, and in our tests on four magnetic dioxides of actinides HSE06 missed the measured gap by 0.3 eV on average."}, "notes": ["Whether the gap is direct is judged in the zone of the magnetic cell, which is twice as large as the crystal's primitive cell and folds its bands.", "Spin–orbit coupling, which is left out, splits a partly filled f shell, and may change this gap markedly.", "The remaining notes are on the crystal's structure and ground state.", "A partly filled 5f shell has several states in r²SCAN, and a calculation can end in one that is up to 0.1 eV per atom above the lowest, with another gap and another ranking of the magnetic orders.", "r²SCAN puts the filled 5f levels of plutonium too high and the empty ones too low, so the real gap may be much wider than r²SCAN's, as it was by 1.5 to 2 eV in our tests of three dioxides.", "r²SCAN+rVV10 can choose the wrong magnetic order, or give one to a crystal that really has none."], "caution": "The crystal's structure or ground state is in some doubt; see the notes after the results.", "structure": {"cell": {"a": 7.434, "b": 9.711, "c": 4.773, "beta": 90.75}, "sites": [["Tl", "2i", 0, 0.2451, 0], ["Sr", "1g", 0.5, 0, 0.5], ["Pu", "1h", 0.5, 0.5, 0.5], ["Cl", "2m", 0.2628, 0, -0.0021], ["Cl", "2n", 0.2948, 0.5, -0.0038], ["Cl", "4o", 0.285, 0.2751, 0.5036]], "relaxed_in": "r²SCAN+rVV10", "starting_structure": "a calculated one from the Alexandria database"}, "values": {"band_gap_eV": 0.92, "gap_type": "indirect", "least_direct_gap_eV": 1.0, "band_gap_with_spin_orbit_eV": null}, "ground_state": {"method": "r²SCAN+rVV10", "program": "dft", "energy_above_hull_meV_per_atom": 57, "band_gap_eV": 0.28, "band_gap_with_spin_orbit_eV": 0.34, "magnetic_order": "antiferromagnetic", "kind_of_order_is_decided_in_this_method": false}, "notes_on_the_results": {"notes": ["HSE06 with spin–orbit coupling isn't set up here for magnets. The change that the coupling makes in r²SCAN+rVV10 would leave a gap of 0.97 eV, but what it does to this partly filled shell there needn't hold in HSE06.", "The remaining notes are on the crystal's structure and ground state.", "The crystal's relaxation moved far from the starting structure.", "The ground state's moments on plutonium are the spins alone, without the orbital moments that spin–orbit coupling brings. The real moments on plutonium, and their order, may be quite different, or they may vanish.", "The magnetic order is undecided, since the lowest states are too close to rank with confidence.", "The gap depends on the order: in r²SCAN+rVV10 and on the same k-points, another state, with a net moment of 4.0 μB per formula unit, has a gap that is 0.09 eV narrower.", "A run with spin–orbit coupling can settle in several states, so it was started both afresh and from the saved density of a run without the coupling. The start from the density gives the values with the coupling, since it ended 67 meV per Pu atom below the fresh start, which had a gap of 0.26 eV. These starts can't rule out a still lower state. Each run that read the density was on the DFT code, and its time includes a repeat of the run that saved it."]}, "run_times": {"this_property": ["HSE06 single point with band energies, 3 runs (24 atoms, 20 k-points, spin-polarised): from 7.8 min to 30 min (both of those: bands at 4 k-points) on 32 vCPUs (Intel Xeon), summing to 54 min.", "PBEsol+U single point, 2 runs (24 atoms, 4 k-points, spin-polarised): 21 to 71 s each on 4 vCPUs (Intel Xeon).", "PBEsol+U search for the lowest filling of the orbitals (24 atoms, 4 k-points, spin-polarised, light settings): 1.8 min on 4 vCPUs (Intel Xeon).", "Together these used 29 vCPU-hours."]}}